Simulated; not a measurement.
{"step": "Hf(CH3)2* + H* → Hf(CH3)* + CH4*", "face": "HfN(100)", "about": "Part of a network of reactions for the thermal atomic layer deposition of HfN on itself. The slab was cut from the crystal at rev-vdW-DF2's lattice (a = 4.529 Å), and is 6.9 Å thick, with its lowest 50% of atoms held and Hf and N outermost. In rev-vdW-DF2 it had the lowest surface energy of 6 endings with the film's own formula, of 6 low-index faces that aren't polar, each in its smallest cell. In rev-vdW-DF2's tests of this slab with Cl, CO and an adatom, a finer k-mesh than the energies' moved an energy of adsorption by up to 0.02 eV (1.1%), a wider cell (where the site was the same) by 0.01 eV (0.6%), and more held layers by 0.07 eV (3.0%), where the percentages are of those energies' mean size. Its low work function can bring the program's warning of density in the vacuum, but 7.5 Å more vacuum moved the energies of NH₃, NH₂ and Br by at most 0.001 eV (0.1% of their binding). Vibrations are taken on a rigid slab, so by the reduced mass the stretch of a bond to one of its N, other than H's, can be a quarter or more too low.", "method": "Plane-wave PAW DFT in our DFT code. rev-vdW-DF2 made the structures and vibrations, from starts that learned potentials proposed, and r²SCAN+rVV10, optB88-vdW and RPBE are single points on those structures. optB88-vdW is close kin to rev-vdW-DF2, so their agreement shows little, and RPBE has no dispersion, so it binds large fragments too weakly. A star marks what is adsorbed. Each fragment is alone in its cell on a clean face, where a film that grows is crowded and rough. Energies are electronic, with no zero-point energy unless they say so. The slab is Hf40N40, with its lowest 40 atoms held, in a cell of 1.03 nm² by 25 Å, with a dipole correction. Its k-mesh is 2×2 shifted for structures and 3×3 for energies, which are extrapolated from a Gaussian smearing of 0.2 eV. Each energy had a search for lower electronic states. rev-vdW-DF2's also tested for a magnet, and the other methods have spin only where it found one. Wavenumbers are with the slab held still, so by the reduced mass the stretch of a bond to one of its atoms is too low, by up to about half where that atom is much the lighter. Reactants and products are each at their lowest found, and apart, from runs that aren't among those timed here. Atoms count as bonded within 1.22 times the sum of their covalent radii plus 0.1 Å, and hollows of different stacking aren't told apart.", "search": "The learned potential PET-MAD began 18 scans and 40 guesses with the bonds half made, and refined the lowest, which it also tried at 24 other places. Another learned potential climbed from 32 copies of the lowest tops. DFT tried 3 of the lowest paths, and a lower one may exist. Moves between sites and conformers are taken to be faster than the step. One calculator jumped between all these structures, which is the likely cause of any warning on its trajectory's energy.", "known_errors": ["Against 15 barriers of small molecules on Ru, Rh, Ir and NiAl, derived from measurements (three are those of functionals that match molecular beams, one of them RPBE), the mean absolute error was 0.41 eV (46% of the mean size) in rev-vdW-DF2, 0.50 (55%) in r²SCAN+rVV10, 0.35 (39%) in optB88-vdW and 0.16 (18%) in RPBE. On average rev-vdW-DF2 put the 7 from the gas 0.56 eV (77%) too low, the 5 splittings on the surface 0.29 eV (31%) too low and the 3 recombinations 0.28 eV (22%) too high. In rev-vdW-DF2, 29 differences between them of over 0.2 eV (0.87 on average) were 58% off, and 86% had the right sign. So rev-vdW-DF2 missed our pass mark (0.2 eV and 25%, with differences under 50% off and 85% right in sign). RPBE met it. Trends between faces are barely tested. No measured case had a halogen, a precursor or a large ligand, or was on Mo or a silicide.", "In all 26 whole reactions that were checked against tabulated enthalpies (of metal halides, carbonyls and RuO₄), all four methods put the way from the gaseous precursor to the film too far uphill, by a mean 1.6 to 1.9 eV a molecule (47% to 57% of the mean size). Their spread doesn't show this error, and how it's shared among the steps is unknown.", "A random 162 steps were searched again on PET-MAD alone, about three times as hard and from another seed. In rev-vdW-DF2 its top was over 0.1 eV lower (about 14% of a typical barrier) in 24, and that much higher in 11. Only 10 of the lower ones were converged saddles that lead to the products, and those were at most 0.5 eV lower.", "As a test of the program alone, VASP made r²SCAN+rVV10 single points on the same structures for 1099 steps of smaller fragments without spin. Its barriers differed from our DFT code's by a mean 0.004 eV (0.6% of their mean size), and by at most 0.03."], "outcome": "On the lowest proposed path DFT couldn't converge this step's saddle, so the barrier is only an estimate, which may be too high or too low. The top is no stationary point: DFT relaxed it with its reacting coordinates held where PET-MAD's path was highest, and with springs on any other bond within the adsorbate that was about to part. ", "reaction_energy_eV": {"rev-vdW-DF2": 1.09, "r²SCAN+rVV10": 1.31, "optB88-vdW": 1.16, "RPBE": 0.97, "range": "0.34 eV, 30% of their mean size (0.22 eV without RPBE)", "signs": "agree"}, "in_rev-vdW-DF2": {"apart": {"Hf(CH3)2*": "Hf to 4 Hf and 1 N; C to 1 Hf (×2)", "H*": "H to 1 Hf", "Hf(CH3)*": "Hf to 4 Hf and 1 N; C to 1 Hf", "CH4*": "no bond to the slab"}, "at_the_top": {"bonds_to_the_slab_Å": {"Hf1–N(s)": [2.09], "Hf1–Hf(s)": [3.06, 3.09, 3.1, 3.13], "C6–Hf(s)": [2.52]}, "own_bonds_Å": {"Hf1–C6": 2.22}, "bader_charge_e": -0.03, "bader_charges_e": {"Hf1": 0.72, "C2": -0.03, "C6": -0.61}, "work_function_eV": {"clean": 2.87, "with_it": 2.8}, "d_band_centre_of_the_bonded_atoms_when_clean_eV": 1.44, "largest_move_of_a_slab_atom_Å": 0.11, "wavenumbers_cm-1": "28i 26 44 67 79 91 112 118 144 181 246 292 346 451 497 1120 1257 1267 1291 1354 1356 1479 1486 2732 2802 2827 2912 2962 3026 3047", "structure_Å": "Hf1 0.00 0.00 2.02; C2 -3.44 -0.21 3.55; H3 -4.11 0.53 4.00; H4 -2.92 -0.77 4.34; H5 -4.01 -0.92 2.94; C6 1.96 -0.93 2.48; H7 1.39 -1.68 3.09; H8 2.95 -1.39 2.30; H9 2.17 -0.03 3.12; H10 -2.71 0.31 2.90; Hf(s) -2.02 1.09 -0.07; Hf(s) -1.00 -2.02 -0.04; Hf(s) 1.06 2.11 -0.04; Hf(s) 2.09 -0.98 -0.03; N(s) 0.04 0.04 -0.06"}}, "run_times": ["a search for a fragment's poses with the learned potential PET-MAD (89 atoms): 538 s on 16 vCPUs (AMD EPYC).", "a search for a step's saddles with the learned potential PET-MAD (90 atoms): 2,527 s on 16 vCPUs (Intel Xeon).", "rev-vdW-DF2 search for a saddle and its ends in our DFT code, with the learned potential PET-MAD choosing the steps (90 atoms): 8,361 s on 16 vCPUs (AMD EPYC).", "rev-vdW-DF2 relaxation of a slab in our DFT code (80 atoms): 41 s on 16 vCPUs (AMD EPYC).", "rev-vdW-DF2 single point on a slab in our DFT code, with a search for lower electronic states, 3 runs (80 to 90 atoms): 50 to 1,082 s each on 16 vCPUs (AMD EPYC, Intel Xeon).", "r²SCAN+rVV10 single point on a slab in our DFT code, with a search for lower electronic states, 2 runs (80 to 90 atoms): 185 to 192 s each on 16 vCPUs (AMD EPYC).", "optB88-vdW single point on a slab in our DFT code, with a search for lower electronic states, 2 runs (80 to 90 atoms): 68 to 101 s each on 16 vCPUs (AMD EPYC).", "RPBE single point on a slab in our DFT code, with a search for lower electronic states, 2 runs (80 to 90 atoms): 60 to 115 s each on 16 vCPUs (AMD EPYC, Intel Xeon).", "searches for saddles and their ends with a learned potential, and not DFT (90 atoms): 35 s on one shared H100.", "rev-vdW-DF2 force constants of an adsorbate by finite differences in our DFT code, 2 runs (90 atoms): 1,210 to 1,565 s each on 16 vCPUs (AMD EPYC)."]}